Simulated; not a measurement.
{"formula": "Rh2FeSi", "space_group": "I4/mmm", "property": "plasma frequency and Fermi velocity", "method": {"name": "r²SCAN", "program": "The DFT code and BoltzTraP2 26.3.1", "known_error": "In our tests on 28 metals, its plasma frequencies missed the measured ones by 13% in the median and were mostly too high, most of all in the magnets Fe and FeSn, at 1.7 and 2.6 times the measured."}, "notes": ["BoltzTraP2 interpolated the bands from 330 irreducible k-points. The sums over the Fermi surface are at 300 K, without spin–orbit coupling. The plasma frequency is Drude's, unscreened. All electrons are taken to have one mean free path λ, which isn't calculated. Correlations that make electrons heavier are left out.", "These are the figures of the magnetic order that is given, and can change much with that order.", "The remaining notes are on the crystal's structure and ground state.", "r²SCAN puts the magnetic metals Cr, Fe and Co too low in energy beside many of their compounds, so one that has been made can seem unstable, most of all where that element is among its competing phases.", "r²SCAN can give a metal moments that are too large, or that the real one lacks, and can choose the wrong order."], "caution": "The crystal's structure or ground state is in some doubt; see the notes after the results.", "values": {"plasma_frequency_eV": 5.39, "rms_fermi_velocity_1e5_m_per_s": 7.36, "resistivity_times_mean_free_path_1e-16_ohm_m2": 14.0, "lowest_plasma_frequency_eV": 4.46, "highest_plasma_frequency_eV": 6.87, "resistivity_times_mean_free_path_along_best_axis_1e-16_ohm_m2": 8.72, "resistivity_times_mean_free_path_along_worst_axis_1e-16_ohm_m2": 20.0, "spin_polarisation_of_current_percent": 62}, "structure": {"cell": {"a": 3.958, "c": 6.592}, "sites": [["Rh", "4d", 0, 0.5, 0.25], ["Fe", "2a", 0, 0, 0], ["Si", "2b", 0, 0, 0.5]], "relaxed_in": "r²SCAN", "starting_structure": "a calculated one from the Alexandria database"}, "ground_state": {"method": "r²SCAN", "program": "dft", "energy_above_hull_meV_per_atom": 51, "magnetic_order": "ferromagnetic"}, "notes_on_the_results": {"notes": ["The plasma frequency is 4.46 eV in the ab plane and 6.87 along c, with a root mean square of 5.39.", "The resistivity times λ is 20.0 × 10⁻¹⁶ Ω m² in the ab plane and 8.72 along c, with a harmonic mean of 14.0.", "The mean plasma frequency is 4.85 eV for the majority spin and 2.35 eV for the minority spin, which add in squares. In these sums the two spins have 0.12 and 0.15 states per eV and atom, with root-mean-square velocities of 9.99 and 4.28 × 10⁵ m/s. With one relaxation time, the current's spin polarisation is 62%, in favour of the majority spin.", "The remaining notes are on the crystal's structure and ground state.", "Learned potentials relaxed some other structures of this formula and put them higher, and DFT didn't calculate them, so one may still be lower."]}, "run_times": {"this_property": ["r²SCAN single point with band energies, 3 runs (4 atoms, 4,000 k-points, spin-polarised): from 11 s (bands at 163 k-points) to 13 s (bands at 330 k-points) on 16 vCPUs (AMD EPYC), summing to 35 s.", "BoltzTraP2, band interpolation and Boltzmann transport, 2 runs (4 atoms, 8 bands): 15 s (163 irreducible k-points) and 17 s (330 irreducible k-points) on 4 vCPUs (AMD EPYC).", "Together these used 11 vCPU-minutes."]}}